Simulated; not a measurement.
{"formula": "Tl3MgNi2F9", "space_group": "P-3m1", "property": "orbital make-up of the electronic states", "method": {"name": "r²SCAN+U (U = 2.4 eV on Ni), with Löwdin's projections of the states", "program": "our DFT code", "known_error": "In our tests on eleven compounds of Cr to Ni, VASP's U, which acts on other orbitals than our DFT code's, gave the d states 1 to 9 points more of the valence edge, in one made the lowest empty state another band's, and moved the d states' centre up by up to 0.4 eV and the anion's p down by up to 0.6 in the five where those were compared, while another choice of orbitals often changes a share by 10 to 60% of itself."}, "notes": ["Our DFT code projects the states on free atoms' orbitals, made orthogonal by Löwdin's method, and our own script averages over energy, so counts and shares are approximate.", "A shell's centre is the mean energy of the middle 80% of its filled states, over all its element's atoms, and its marks are the means around their 10% and 90% points. Its count includes its share of the bonds, so a formally empty shell has one too.", "What a shell has below the lowest energy that is counted, as in the 2s bands of N, O and F, is left out, so its count can be short.", "Energies are from the valence-band top, and states are counted down to −12 eV, or −17 for Tl 6s. A shell may have gaps between its marks, so its centre is a mean and needn't be a level. Weight in a distant band can pull a mark far out, and the centre too.", "The U lowers the filled states of the shell that it acts on and raises the empty ones, so these figures depend on its size.", "The shares of the highest filled and the lowest empty state are means over any states that are degenerate with them. Those within 0.3 eV can differ, since a flatter band nearby can outweigh that state.", "The rest of the states lies in shells that aren't named, such as most elements' outer s, or in no orbital, as between the atoms. Most metals' empty p shells aren't projected on, so their neighbours' counts and shares take in part of that weight.", "These states are calculated without spin–orbit coupling, which would split Tl 6p.", "The remaining notes are on the crystal's structure and ground state.", "In our tests on five chlorides and bromides, the gap in r²SCAN with a U was up to 1.5 eV too narrow. We have tested no fluoride, whose gap may be several eV too narrow.", "r²SCAN+U can choose the wrong magnetic order, or give one to a crystal that really has none."], "values": {"filled_shells": {"Tl 6s": {"electrons_per_atom": 1.9, "centre_eV": -1.91, "lower_mark_eV": -5.3, "upper_mark_eV": -0.2}, "Tl 6p": {"electrons_per_atom": 0.5, "centre_eV": -3.75, "lower_mark_eV": -5.0, "upper_mark_eV": -1.5}, "Ni 3d": {"electrons_per_atom": 8.1, "centre_eV": -2.73, "lower_mark_eV": -5.5, "upper_mark_eV": -1.4}, "F 2p": {"electrons_per_atom": 5.7, "centre_eV": -3.44, "lower_mark_eV": -5.3, "upper_mark_eV": -1.8}}, "shares_within_0.3_eV_of_the_valence_band_top_percent": {"Tl 6s": 57, "F 2p": 39, "Ni 3d": 3, "Tl 6p": 1, "the rest": 1}, "shares_within_0.3_eV_of_the_conduction_band_bottom_percent": {"Ni 3d": 85, "F 2p": 6, "Tl 6p": 4, "the rest": 5}, "shares_of_the_highest_filled_state_percent": {"Tl 6s": 60, "F 2p": 36, "Ni 3d": 3}, "shares_of_the_lowest_empty_state_percent": {"Ni 3d": 70, "Tl 6p": 17, "F 2p": 3, "the rest": 10}}, "structure": {"cell": {"a": 5.778, "c": 7.078}, "sites": [["Tl", "1a", 0, 0, 0], ["Tl", "2d", "1/3", "2/3", 0.3303], ["Mg", "1b", 0, 0, 0.5], ["Ni", "2d", "1/3", "2/3", 0.8311], ["F", "3e", 0.5, 0, 0], ["F", "6i", 0.1659, 0.8341, 0.6655]], "relaxed_in": "r²SCAN+U (U = 2.4 eV on Ni)", "starting_structure": "a calculated one from the Alexandria database"}, "ground_state": {"method": "r²SCAN+U", "program": "our DFT code", "energy_above_hull_meV_per_atom": 2, "magnetic_order": "antiferromagnetic"}, "run_times": {"this_property": ["Our DFT code, r²SCAN+U single point with density of states (15 atoms, 100 k-points, 968-point k-mesh for the density of states, spin-polarised): 71 s on 16 vCPUs (Intel Xeon)."]}}